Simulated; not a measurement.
{"series": "Core levels after adsorption of TiBr4 on hydroxylated crystalline oxides", "what_changes": "the oxide", "about": "These values are gathered from the members' own records, and the series may have further members that aren't given here. A pair of members is compared in the methods that have both. The methods disagree on it if two put it in opposite orders, each by more than any stated margin, and it's otherwise too close to tell if one is within that margin. Signs are counted likewise. A percentage is null where the mean size is within the margin. Agreement between methods doesn't show that they're right.", "quantities": [{"quantity": "Ti 2p3/2 binding energy from the clean face's vacuum level, in eV", "methods_and_checks": ["Plane-wave PAW DFT in VASP 6.6.1, as the difference of total energies with and without a core hole, corrected on a surface for the hole's periodic images. Each functional takes the same structure, which r²SCAN+rVV10 in our DFT code relaxed, mostly from a learned potential's proposal. Each element's binding energies are tied to one measured line, so the functionals' agreement on their size shows little, and it's their changes between members that test them. The runs have a frozen core, and on our test molecules r²SCAN's 2p shifts of Al, Si, P and S were on average 6 to 7% larger than all-electron PySCF's, by up to 0.6 eV, and some metals' were off by as large a share or more. A small shift whose initial- and final-state parts nearly cancel can be off by a larger one. A member with unlike atoms of an element gives the sort that its note names. Unless the quantity names an element, that atom can be of another element from one member to the next, as the one that binds comes first. Outside metals each face has its own zero, its vacuum level, so a change of binding energy between faces includes that of their potentials, and spectra wouldn't show it as it stands. Members can differ in their site and coverage, and their own records have the known errors."], "members": [{"member": "hydroxylated α-Al₂O₃(0001), with 15.3 bridging OH per nm²", "note": "2p3/2 of Ti in TiBr4, bonded to 4 Br, and to 3 O of the surface; its own record has a doubt; its sort is unchecked against measurements. Its energy was slow to settle, probably as electrons drifted into a level that the hole pulls down, so every functional's value may include some or all of that transfer. Its values, but for PBEsol's, are from a second start, which stops sooner, with less transfer of electrons, and where a transfer is real the first may be the better.", "r²SCAN": 461.86, "HSE06": 461.9, "PBEsol": 461.45}, {"member": "α-cristobalite SiO₂(101) with 4.9 single silanols per nm²", "note": "2p3/2 of Ti in TiBr4, bonded to 4 Br, and to O of the surface; its sort is unchecked against measurements", "r²SCAN": 463.54, "HSE06": 463.52, "PBEsol": 463.11}], "agreement": {"margin": 0.1, "all methods": {"on_each_member's_sign": {"agree": 2, "disagree": 0}, "on_each_pair's_order": {"agree": 1, "disagree": 0}}, "HSE06 against r²SCAN": {"on_each_member's_sign": {"agree": 2, "disagree": 0}, "on_each_pair's_order": {"agree": 1, "disagree": 0}, "mean_difference": 0.01, "mean_absolute_difference_as_percent_of_the_mean_size": 0.0, "mean_absolute_difference_in_changes_between_members_as_percent_of_their_mean_size": 3.6}, "PBEsol against r²SCAN": {"on_each_member's_sign": {"agree": 2, "disagree": 0}, "on_each_pair's_order": {"agree": 1, "disagree": 0}, "mean_difference": -0.42, "mean_absolute_difference_as_percent_of_the_mean_size": 0.1, "mean_absolute_difference_in_changes_between_members_as_percent_of_their_mean_size": 1.2}}}, {"quantity": "shift from free TiBr4's Ti bonded to 4 Br, in eV", "methods_and_checks": ["Plane-wave PAW DFT in VASP 6.6.1, as the difference of total energies with and without a core hole, corrected on a surface for the hole's periodic images. Each functional takes the same structure, which r²SCAN+rVV10 in our DFT code relaxed, mostly from a learned potential's proposal. Each element's binding energies are tied to one measured line, so the functionals' agreement on their size shows little, and it's their changes between members that test them. The runs have a frozen core, and on our test molecules r²SCAN's 2p shifts of Al, Si, P and S were on average 6 to 7% larger than all-electron PySCF's, by up to 0.6 eV, and some metals' were off by as large a share or more. A small shift whose initial- and final-state parts nearly cancel can be off by a larger one. A member with unlike atoms of an element gives the sort that its note names. Unless the quantity names an element, that atom can be of another element from one member to the next, as the one that binds comes first. Outside metals each face has its own zero, its vacuum level, so a change of binding energy between faces includes that of their potentials, and spectra wouldn't show it as it stands. Members can differ in their site and coverage, and their own records have the known errors."], "members": [{"member": "hydroxylated α-Al₂O₃(0001), with 15.3 bridging OH per nm²", "note": "2p3/2 of Ti in TiBr4, bonded to 4 Br, and to 3 O of the surface; counted from free TiBr4's Ti bonded to 4 Br; its own record has a doubt; its sort is unchecked against measurements. Its energy was slow to settle, probably as electrons drifted into a level that the hole pulls down, so every functional's value may include some or all of that transfer. Its values, but for PBEsol's, are from a second start, which stops sooner, with less transfer of electrons, and where a transfer is real the first may be the better.", "r²SCAN": -2.28, "HSE06": -2.19, "PBEsol": -2.31}, {"member": "α-cristobalite SiO₂(101) with 4.9 single silanols per nm²", "note": "2p3/2 of Ti in TiBr4, bonded to 4 Br, and to O of the surface; counted from free TiBr4's Ti bonded to 4 Br; its sort is unchecked against measurements", "r²SCAN": -0.61, "HSE06": -0.57, "PBEsol": -0.65}], "agreement": {"margin": 0.1, "all methods": {"on_each_member's_sign": {"agree": 2, "disagree": 0}, "on_each_pair's_order": {"agree": 1, "disagree": 0}}, "HSE06 against r²SCAN": {"on_each_member's_sign": {"agree": 2, "disagree": 0}, "on_each_pair's_order": {"agree": 1, "disagree": 0}, "mean_difference": 0.065, "mean_absolute_difference_as_percent_of_the_mean_size": 4.5, "mean_absolute_difference_in_changes_between_members_as_percent_of_their_mean_size": 3.0}, "PBEsol against r²SCAN": {"on_each_member's_sign": {"agree": 2, "disagree": 0}, "on_each_pair's_order": {"agree": 1, "disagree": 0}, "mean_difference": -0.035, "mean_absolute_difference_as_percent_of_the_mean_size": 2.4, "mean_absolute_difference_in_changes_between_members_as_percent_of_their_mean_size": 0.6}}}, {"quantity": "Br 3d5/2 binding energy from the clean face's vacuum level, in eV", "methods_and_checks": ["Plane-wave PAW DFT in VASP 6.6.1, as the difference of total energies with and without a core hole, corrected on a surface for the hole's periodic images. Each functional takes the same structure, which r²SCAN+rVV10 in our DFT code relaxed, mostly from a learned potential's proposal. Each element's binding energies are tied to one measured line, so the functionals' agreement on their size shows little, and it's their changes between members that test them. The runs have a frozen core, and on our test molecules r²SCAN's 2p shifts of Al, Si, P and S were on average 6 to 7% larger than all-electron PySCF's, by up to 0.6 eV, and some metals' were off by as large a share or more. A small shift whose initial- and final-state parts nearly cancel can be off by a larger one. A member with unlike atoms of an element gives the sort that its note names. Unless the quantity names an element, that atom can be of another element from one member to the next, as the one that binds comes first. Outside metals each face has its own zero, its vacuum level, so a change of binding energy between faces includes that of their potentials, and spectra wouldn't show it as it stands. Members can differ in their site and coverage, and their own records have the known errors."], "members": [{"member": "hydroxylated α-Al₂O₃(0001), with 15.3 bridging OH per nm²", "note": "3d5/2 of Br in TiBr4, bonded to Ti; its sort is unchecked against measurements", "r²SCAN": 72.34, "HSE06": 72.37, "PBEsol": 72.42}, {"member": "α-cristobalite SiO₂(101) with 4.9 single silanols per nm²", "note": "3d5/2 of Br in TiBr4, bonded to Ti; its sort is unchecked against measurements", "r²SCAN": 74.92, "HSE06": 74.95, "PBEsol": 74.91}], "agreement": {"margin": 0.1, "all methods": {"on_each_member's_sign": {"agree": 2, "disagree": 0}, "on_each_pair's_order": {"agree": 1, "disagree": 0}}, "HSE06 against r²SCAN": {"on_each_member's_sign": {"agree": 2, "disagree": 0}, "on_each_pair's_order": {"agree": 1, "disagree": 0}, "mean_difference": 0.03, "mean_absolute_difference_as_percent_of_the_mean_size": 0.0, "mean_absolute_difference_in_changes_between_members_as_percent_of_their_mean_size": 0.0}, "PBEsol against r²SCAN": {"on_each_member's_sign": {"agree": 2, "disagree": 0}, "on_each_pair's_order": {"agree": 1, "disagree": 0}, "mean_difference": 0.035, "mean_absolute_difference_as_percent_of_the_mean_size": 0.1, "mean_absolute_difference_in_changes_between_members_as_percent_of_their_mean_size": 3.5}}}, {"quantity": "shift from free TiBr4's Br bonded to Ti, in eV", "methods_and_checks": ["Plane-wave PAW DFT in VASP 6.6.1, as the difference of total energies with and without a core hole, corrected on a surface for the hole's periodic images. Each functional takes the same structure, which r²SCAN+rVV10 in our DFT code relaxed, mostly from a learned potential's proposal. Each element's binding energies are tied to one measured line, so the functionals' agreement on their size shows little, and it's their changes between members that test them. The runs have a frozen core, and on our test molecules r²SCAN's 2p shifts of Al, Si, P and S were on average 6 to 7% larger than all-electron PySCF's, by up to 0.6 eV, and some metals' were off by as large a share or more. A small shift whose initial- and final-state parts nearly cancel can be off by a larger one. A member with unlike atoms of an element gives the sort that its note names. Unless the quantity names an element, that atom can be of another element from one member to the next, as the one that binds comes first. Outside metals each face has its own zero, its vacuum level, so a change of binding energy between faces includes that of their potentials, and spectra wouldn't show it as it stands. Members can differ in their site and coverage, and their own records have the known errors."], "members": [{"member": "hydroxylated α-Al₂O₃(0001), with 15.3 bridging OH per nm²", "note": "3d5/2 of Br in TiBr4, bonded to Ti; counted from free TiBr4's Br bonded to Ti; its sort is unchecked against measurements", "r²SCAN": -3.7, "HSE06": -3.72, "PBEsol": -3.62}, {"member": "α-cristobalite SiO₂(101) with 4.9 single silanols per nm²", "note": "3d5/2 of Br in TiBr4, bonded to Ti; counted from free TiBr4's Br bonded to Ti; its sort is unchecked against measurements", "r²SCAN": -1.12, "HSE06": -1.13, "PBEsol": -1.14}], "agreement": {"margin": 0.1, "all methods": {"on_each_member's_sign": {"agree": 2, "disagree": 0}, "on_each_pair's_order": {"agree": 1, "disagree": 0}}, "HSE06 against r²SCAN": {"on_each_member's_sign": {"agree": 2, "disagree": 0}, "on_each_pair's_order": {"agree": 1, "disagree": 0}, "mean_difference": -0.015, "mean_absolute_difference_as_percent_of_the_mean_size": 0.6, "mean_absolute_difference_in_changes_between_members_as_percent_of_their_mean_size": 0.4}, "PBEsol against r²SCAN": {"on_each_member's_sign": {"agree": 2, "disagree": 0}, "on_each_pair's_order": {"agree": 1, "disagree": 0}, "mean_difference": 0.03, "mean_absolute_difference_as_percent_of_the_mean_size": 2.1, "mean_absolute_difference_in_changes_between_members_as_percent_of_their_mean_size": 3.9}}}, {"quantity": "shift from the substrate's own line, of a surface atom that the species has changed, in eV", "methods_and_checks": ["Plane-wave PAW DFT in VASP 6.6.1, as the difference of total energies with and without a core hole, corrected on a surface for the hole's periodic images. Each functional takes the same structure, which r²SCAN+rVV10 in our DFT code relaxed, mostly from a learned potential's proposal. Each element's binding energies are tied to one measured line, so the functionals' agreement on their size shows little, and it's their changes between members that test them. The runs have a frozen core, and on our test molecules r²SCAN's 2p shifts of Al, Si, P and S were on average 6 to 7% larger than all-electron PySCF's, by up to 0.6 eV, and some metals' were off by as large a share or more. A small shift whose initial- and final-state parts nearly cancel can be off by a larger one. A member with unlike atoms of an element gives the sort that its note names. Unless the quantity names an element, that atom can be of another element from one member to the next, as the one that binds comes first. Outside metals each face has its own zero, its vacuum level, so a change of binding energy between faces includes that of their potentials, and spectra wouldn't show it as it stands. Members can differ in their site and coverage, and their own records have the known errors."], "members": [{"member": "hydroxylated α-Al₂O₃(0001), with 15.3 bridging OH per nm²", "note": "1s of surface O bonded to H and 2 Al, and to Ti of the species; its sort is unchecked against measurements", "r²SCAN": 1.74, "HSE06": 1.8, "PBEsol": 1.62}, {"member": "α-cristobalite SiO₂(101) with 4.9 single silanols per nm²", "note": "1s of surface O bonded to H and Si, and to Ti of the species; its sort is unchecked against measurements", "r²SCAN": 0.94, "HSE06": 0.99, "PBEsol": 0.86}], "agreement": {"margin": 0.1, "all methods": {"on_each_member's_sign": {"agree": 2, "disagree": 0}, "on_each_pair's_order": {"agree": 1, "disagree": 0}}, "HSE06 against r²SCAN": {"on_each_member's_sign": {"agree": 2, "disagree": 0}, "on_each_pair's_order": {"agree": 1, "disagree": 0}, "mean_difference": 0.055, "mean_absolute_difference_as_percent_of_the_mean_size": 4.1, "mean_absolute_difference_in_changes_between_members_as_percent_of_their_mean_size": 1.3}, "PBEsol against r²SCAN": {"on_each_member's_sign": {"agree": 2, "disagree": 0}, "on_each_pair's_order": {"agree": 1, "disagree": 0}, "mean_difference": -0.1, "mean_absolute_difference_as_percent_of_the_mean_size": 7.5, "mean_absolute_difference_in_changes_between_members_as_percent_of_their_mean_size": 5.0}}}]}